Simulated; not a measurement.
{"property": "capture of carriers at a defect's level", "host": "monoclinic ZrO₂", "formula": "ZrO2", "space_group": "P2_1/c", "defect": "Ga on a site of Zr", "symbol": "Ga_Zr", "level": "(+1/0)", "method": "Every value is calculated by DFT, and not measured, in our plane-wave PAW DFT code. Each is under its method's name: the screened hybrid HSE06; DD-r²SCAN, which is r²SCAN with a share of 1/ε∞ = 0.206 of unscreened exact exchange; the middle-range hybrid HISS; or plain r²SCAN, whose gap is too narrow. The cell has 144 sites, on r²SCAN's lattice, with one mean-value k-point and smooth cutoffs centred on 510 eV (HSE06 and HISS) and 540 eV (DD-r²SCAN and r²SCAN). Each charge's start came from a search of many sites, shapes and spins in r²SCAN and HSE06, on an earlier build. HSE06 relaxed those starts. To find two states that a downhill path joins, one charge's structure is then given the other charge and relaxed. Each method relaxed both states at those spins, and followed each along the line through the minima, with closed shells kept unpolarised. Lower electronic states were searched for at both minima's structures, and not at the other points. The points take a looser SCF tolerance than the default, which moved a test's energy by under 0.2 meV. Where the carrier leaves its orbital on the defect, the difference of the two curves is extended as a straight line. Levels have Kumagai and Oba's correction (Phys. Rev. B 89, 195205), and count from that method's own band edges. The ions beyond the cell are added, as a second vibration that a point charge displaces, to the relaxation energies, Huang–Rhys factors, light, barriers and cross-sections. Cross-sections follow Alkauskas, Yan and Van de Walle (Phys. Rev. B 90, 075202), on each method's anharmonic curves. All take HSE06's electron–phonon coupling with the bands within 26 meV of the edge, uncorrected for the cell's charge, and a point charge's Sommerfeld factor at HSE06's harmonic mean mass. That analysis is by our own code. There is no spin–orbit coupling, dispersion term, vibrational entropy or narrowing of the gap by vibrations.", "lab_check": {"result": "This kind missed most of the marks that were set before it was compared with measurements. Only its levels passed. The figures are HSE06's, mostly for Si, Ge and GaN, and no gate oxide or silicon nitride was checked.", "levels": "Passed in HSE06 and DD-r²SCAN, and missed in the other two. 55 of 57 were found, and missed by 0.13 eV on average (10% of the gap), and by up to 0.67. DD-r²SCAN's missed by 0.13, HISS's by 0.18 and r²SCAN's by 0.28. Differences within a host missed by 0.14 eV, which is 90% of their mean size, though those over 0.2 eV had the right sign in 93% of pairs. The only three in oxides (Ga₂O₃ and ZnO) were all about 0.4 eV too shallow (34 to 71% of their depth). HSE06's gaps of GaN and AlN are 8% too narrow, and the other hybrids' 5 to 16% too wide. Oxides' gaps may be further off.", "relaxation_energies": "Missed. 20 were too large by 0.17 eV on average (53% of the measured mean), as an offset and not a factor, and the other hybrids' were larger still. In GaN about 0.07 eV of that comes from how the measured ones are defined. Changes within a host were good to 28%, and those over 0.1 eV had the right sign in 96% of pairs. Ten phonon energies were 37% too low, largely as they leave out the ions beyond the cell.", "light": "Missed. All 16 energies were too low, by 0.45 eV on average (17%; DD-r²SCAN's missed by 12% and HISS's by 11%) and by up to 1.3 in ZnO, though changes over 0.2 eV within a host all had the right sign. Ten widths in GaN were within 11% on average, but their order was unreliable.", "cross_sections": "Missed badly. 30 of 44 got a value. The 16 that release under three times their relaxation energy were off by a median factor of 10, and by up to 10⁵. The other 14 were off by a median factor of about 6,000, and by up to 10¹⁰ or more, nearly all too low, as were all 7 at attractive centres.", "barriers": "Missed. The cross-sections' own had a value for only 11, which missed by 0.02 eV on average, or as much as their size. Of the 16 classical barriers on the curves, 8 were under 0.1 eV, and the rest were 0.12 to 2.3 eV. So a high barrier or a small cross-section here doesn't show that the real capture is slow."}, "known_error": "A random sample, of 69 levels of 25 defects, was repeated in HSE06 in a cell about twice as large, at one k-point. In gaps over 2 eV the levels moved by 0.3% of the gap on average, the relaxation energies by 1.5% of their mean and the barriers by 5% of theirs. In narrower gaps those were 1.3%, 7% and 27%, the last mostly in a few cases. Cross-sections typically moved under twofold, but at worst by over 10⁵ (in Ge). By the later, fuller set of those repeats, about one in nine distances between the minima, and one in seven Huang–Rhys factors, moved by 10% or more. Searching 26 crossings in all coordinates changed their barriers by about 20% of their mean, and lowered 5 by over 0.1 eV. In a small cell, VASP's HSE06 repeated 172 sums of the two relaxation energies to 0.3% of their mean in the wider gaps, and to 0.5% in the narrower. In one more it ended in another electronic state, and was 55% higher. A barrier that rests on an extended curve is rough. Searching 61 defects again, with three times the random moves, found a lower state at 7 of their 183 stable charges (4%).", "definitions": "Q is the mass-weighted distance along the straight line from the higher charge's minimum (x = 0) to the lower's (x = 1). A charge's relaxation energy is its energy at the other's structure above its own minimum. Its phonon energy is from the cell's curvature along Q about that minimum, and its Huang–Rhys factor counts the phonons in its relaxation. A barrier on the curves is the least classical energy at which the two states meet, with the carrier at its band's edge. Tunnelling or a crossing off the line can make a real activation energy far lower, and a repulsive centre's field adds to it. Marcus's is (released − λ)²/4λ, for the mean relaxation energy λ, where the two are within twofold. A capture is inverted if it releases more than the final charge's relaxation energy. Light's energies are vertical ones, between the level and that band's edge. They're given where they lie in the gap and both charges keep the carrier on the defect, and don't show that it glows. A width is at half height, for a Gaussian. It takes one vibration along the line for all those in the cell, and so is narrower than they would give wherever soft and stiff ones both take part. A cross-section is for direct capture by many phonons alone, into one final structure, and is the coefficient over √(3kT/m), with the density-of-states mass. It leaves out capture through excited or hydrogen-like states, other vibrations, Auger capture and light, so a real one can be far larger. The carrier is taken to be in its band, though many oxides trap holes by themselves. A host's atom between the sites, with an empty site beside it, has sometimes just swung aside by about 1 Å, with its bonds whole. A small v is a vacancy.", "notes_with_values_in_HSE06_unless_they_name_another_method": ["In this host HSE06 traps a hole with no defect, about 0.18 eV from its band's edge. So a defect binds one only by as much as its level is deeper than that.", "Some of these results are doubtful; see the notes after them."], "band_gap_eV": {"HSE06": 5.29, "DD-r²SCAN": 6.01, "HISS": 6.14, "r²SCAN": 4.15}, "level_above_valence_band_eV": {"HSE06": 0.41, "DD-r²SCAN": 0.82, "HISS": 0.91, "r²SCAN": -0.07}, "distance_between_the_minima_u½Å": {"HSE06": 2.61, "DD-r²SCAN": 2.7, "HISS": 2.83, "r²SCAN": 1.94}, "longest_move_of_an_atom_Å": {"HSE06": 0.15, "DD-r²SCAN": 0.16, "HISS": 0.17, "r²SCAN": 0.14}, "part_of_each_relaxation_energy_from_ions_beyond_the_cell_eV": 0.27, "states": [{"charge": 1, "net_spin_μB": 2, "structure_in_HSE06": "One Ga lies 0.37 Å from a 7-fold site of Zr, with 6 O at 1.90 to 2.16 Å.", "relaxation_is_a_rough_one_from_an_extended_curve_in": "HSE06, DD-r²SCAN, HISS and r²SCAN", "relaxation_energy_eV": {"HSE06": 0.82, "DD-r²SCAN": 1.02, "HISS": 1.31, "r²SCAN": 0.59}, "phonon_energy_meV": {"HSE06": 31, "DD-r²SCAN": 32, "HISS": 34, "r²SCAN": 28}, "Huang_Rhys_factor": {"HSE06": 21.0, "DD-r²SCAN": 26.0, "HISS": 34.0, "r²SCAN": 14.0}}, {"charge": 0, "net_spin_μB": 1, "structure_in_HSE06": "One Ga lies 0.35 Å from a 7-fold site of Zr, with 6 O at 1.91 to 2.16 Å.", "relaxation_energy_eV": {"HSE06": 1.23, "DD-r²SCAN": 1.32, "HISS": 1.44, "r²SCAN": 0.74}, "phonon_energy_meV": {"HSE06": 36, "DD-r²SCAN": 36, "HISS": 37, "r²SCAN": 37}, "Huang_Rhys_factor": {"HSE06": 30.0, "DD-r²SCAN": 32.0, "HISS": 35.0, "r²SCAN": 16.0}}], "electron_capture": {"reaction": "Ga_Zr(+1) + e⁻ → Ga_Zr(0)", "centre": "attractive", "energy_released_eV": {"HSE06": 4.88, "DD-r²SCAN": 5.19, "HISS": 5.22, "r²SCAN": 4.22}, "barrier_rests_on_an_extended_curve_in": "HSE06, DD-r²SCAN, HISS and r²SCAN", "barrier_on_the_curves_eV": {"HSE06": "over 2.5", "DD-r²SCAN": "over 2.5", "HISS": "over 2.5", "r²SCAN": "over 2.5"}, "Marcus's_barrier_eV": {"HSE06": "over 2.5", "DD-r²SCAN": "over 2.5", "HISS": "over 2.5", "r²SCAN": "over 2.5"}, "emitted_light_eV": {"HSE06": 3.65, "DD-r²SCAN": 3.87, "HISS": 3.78, "r²SCAN": 3.48}, "its_width_at_0_K_eV": {"HSE06": 0.57, "DD-r²SCAN": 0.58, "HISS": 0.59, "r²SCAN": 0.44}, "doubts_on_the_cross_section": "In HSE06 the capture releases over three times its relaxation energy, where one vibration gives far too little, and other routes usually take over. An attractive centre often captures much faster through its hydrogen-like states.", "direct_multiphonon_cross_section_at_300_K_cm²": {"HSE06": "under 1e-24", "DD-r²SCAN": "under 1e-24", "HISS": "under 1e-24", "r²SCAN": "under 1e-24"}, "in_HSE06": {"coupling_eV_per_u½Å": 0.01, "coupling_taken_at": "Ga_Zr(+1)", "Sommerfeld_factor_at_300_K": 9.7}}, "hole_capture": {"reaction": "Ga_Zr(0) + h⁺ → Ga_Zr(+1)", "centre": "neutral", "energy_released_eV": {"HSE06": 0.41, "DD-r²SCAN": 0.82, "HISS": 0.91, "r²SCAN": -0.07}, "barrier_rests_on_an_extended_curve_in": "HSE06, DD-r²SCAN, HISS and r²SCAN", "barrier_on_the_curves_eV": {"HSE06": 0.07, "DD-r²SCAN": 0.01, "HISS": 0.03}, "Marcus's_barrier_eV": {"HSE06": 0.09, "DD-r²SCAN": 0.03, "HISS": 0.04, "r²SCAN": 0.2}, "absorbed_light_that_frees_the_carrier_eV": {"HSE06": 1.64, "DD-r²SCAN": 2.14, "HISS": 2.36, "r²SCAN": 0.67}, "doubts_on_the_cross_section": "A value over 1.3e-14 cm² passes what s-wave scattering allows at 300 K, so it only shows that the capture is very fast.", "direct_multiphonon_cross_section_at_300_K_cm²": {"HSE06": 1.1e-14, "DD-r²SCAN": 8.7e-14, "HISS": 3.5e-14, "r²SCAN": 2.8e-17}, "its_range_among_the_hybrids_in_decades": 0.9, "in_HSE06": {"coupling_eV_per_u½Å": 0.065, "coupling_taken_at": "Ga_Zr(+1)", "Sommerfeld_factor_at_300_K": 1.0, "coefficient_at_300_K_cm³_per_s": 7.3e-08, "cross_section_cm²": {"150 K": 9.3e-15, "450 K": 1.4e-14}, "its_activation_energy_near_300_K_eV": 0.01}}, "agreement_between_methods": {"the_level_lies": {"in the gap's lower half": "HSE06, DD-r²SCAN and HISS", "outside the gap": "r²SCAN"}, "the_lower_barrier_on_the_curves_is": {"the hole's": "HSE06, DD-r²SCAN, HISS and r²SCAN"}, "the_electron's_capture_is": {"inverted": "HSE06, DD-r²SCAN, HISS and r²SCAN"}, "the_hole's_capture_is": {"not inverted": "HSE06, DD-r²SCAN, HISS and r²SCAN"}, "range_of_λ_among_the_hybrids_as_percent_of_its_mean": 29}, "atoms_in_HSE06": {"orbital_that_takes_the_carrier": "By Löwdin's projections at x = 0.5 and one k-point, which can make like atoms differ, it has 55% on O10 (mostly p), 11% on O7 (mostly p), 6% on O8 (mostly p) and 5% on O11 (mostly p), and 11% on the half of the atoms that is furthest from the defect.", "bonds_and_near_distances_that_change_most_Å_from_+1_to_0": ["Zr3–O10 2.196 → 2.031", "Zr3–O9 2.146 → 2.297", "Zr2–O10 2.187 → 2.061", "Zr2–O12 2.186 → 2.273", "Zr2–O13 2.085 → 2.166", "O10–Zr1 2.265 → 2.187"], "columns": "atom | place at x = 0, in Å from the defect's middle | move to x = 1, in Å | moments at x = 0 and 1, in μB | Bader charges likewise", "nearest_atoms": ["Ga1 | 0.00 0.00 0.00 | 0.01 -0.01 0.01 | 0.01 0.01 | 2.05 2.05", "O1 | -1.70 0.86 -0.07 | 0.01 0.01 -0.01 | 0.02 0.02 | -1.32 -1.32", "O2 | 0.73 1.03 1.57 | -0.02 0.05 0.00 | 0.01 0.00 | -1.37 -1.37", "O3 | 1.11 1.34 -1.01 | 0.01 -0.01 0.00 | 0.00 0.00 | -1.38 -1.38", "O4 | -0.76 -0.91 -1.64 | -0.01 -0.01 0.01 | 0.02 0.02 | -1.32 -1.32", "O5 | 1.51 -1.28 -0.63 | 0.00 -0.01 0.00 | 0.01 0.01 | -1.38 -1.38", "O6 | -1.07 -1.60 0.98 | -0.04 0.01 -0.01 | 0.84 0.83 | -0.80 -0.80", "O7 | 1.35 -1.58 2.15 | -0.09 0.09 -0.04 | 0.09 0.01 | -1.30 -1.34", "Zr1 | 2.22 -2.78 0.64 | 0.00 -0.03 0.06 | 0.00 0.00 | 2.74 2.74", "O8 | 3.54 -6.09 3.55 | 0.00 -0.09 0.07 | 0.04 0.00 | -1.32 -1.34", "O9 | 0.72 -6.61 4.54 | 0.00 -0.01 0.00 | 0.00 0.00 | -1.39 -1.39", "O10 | 3.06 -3.56 2.59 | 0.00 -0.04 -0.03 | 0.74 0.00 | -0.86 -1.33", "O11 | 3.44 -4.35 -0.01 | 0.01 0.01 -0.06 | 0.03 0.00 | -1.33 -1.34", "Zr2 | 4.87 -2.36 2.89 | -0.13 -0.08 -0.01 | 0.01 0.00 | 2.72 2.73", "Zr3 | 1.75 -5.15 3.35 | 0.11 0.10 -0.05 | 0.00 0.00 | 2.73 2.73", "O12 | 5.92 -1.36 4.53 | -0.03 -0.02 0.01 | 0.00 0.00 | -1.39 -1.39", "O13 | 6.35 -1.29 1.90 | -0.04 -0.03 0.00 | 0.00 0.00 | -1.38 -1.39"]}, "curves_in_HSE06": {"columns": "x | Q in u½Å | the cell's energy in eV above its own minimum, of Ga_Zr(+1) | of Ga_Zr(0). Brackets mark a point that the curve leaves out, as one charge's electrons are changing their state there or before it, and a dash one that wasn't obtained.", "points": ["-1.74 | -4.53 | 2.608 | –", "-1.29 | -3.36 | 1.407 | –", "-0.86 | -2.23 | 0.608 | –", "-0.44 | -1.15 | 0.157 | (1.569)", "0.00 | 0.00 | 0.000 | 0.962", "0.25 | 0.65 | 0.046 | 0.550", "0.50 | 1.30 | 0.172 | 0.249", "0.75 | 1.96 | 0.337 | 0.064", "1.00 | 2.61 | (0.429) | 0.000", "1.37 | 3.58 | (0.575) | 0.149", "1.74 | 4.55 | (1.014) | 0.614", "2.11 | 5.50 | (1.788) | 1.417", "2.47 | 6.46 | – | 2.620"]}, "host_crystal": {"primitive_cell_Å": ["5.1534 0.0000 -0.0098", "0.0000 5.2249 0.0000", "-0.8617 0.0000 5.2606"], "supercell_matrix": [[-1, -2, -1], [1, -2, 1], [-2, 1, 1]], "nearest_image_Å": 12.5, "means_over_directions_in_r²SCAN": {"optical_permittivity": 4.86, "static_permittivity": 20.1, "mean_longitudinal_optical_phonon_meV": 87}, "masses_of_one_band_and_valley_in_HSE06": {"electron": {"density_of_states": 3.1, "harmonic_mean": 1.4}, "hole": {"density_of_states": 3.3, "harmonic_mean": 2.6}}}, "notes_on_the_results": {"notes_with_values_in_HSE06_unless_they_name_another_method": ["This Ga_Zr(+1) lies 0.11 eV above the lowest that was found at that charge, and so is metastable. The level between the two charges' lowest states is at 0.52 eV from the valence band's edge.", "The search for starts, in HSE06 or r²SCAN, met a state well under its own lowest Ga_Zr(+1), at this charge or another, in which the host had rearranged further or another defect had formed. That state wasn't taken as a start.", "The search for starts, in HSE06 or r²SCAN, met a state well under its own lowest Ga_Zr(0), at this charge or another, in which the host had rearranged further or another defect had formed. That state wasn't taken as a start.", "In r²SCAN the level lies outside the gap, so one of the two charges would give up its carrier to a band.", "With no defect, this host traps two holes in HSE06 as an O–O bond, and this level is little deeper than that, if at all. "]}, "run_times": ["HSE06 relaxation and search for lower electronic states in our DFT code, 4 runs (144 atoms): 28 to 60 s each on one H100.", "HSE06 in our DFT code: both charges' relaxations, the points of both curves, and the searches for lower electronic states (144 atoms): 225 s on one H100.", "HSE06 relaxation of the perfect supercell, and band edges in the primitive cell, in our DFT code (144 atoms): 16 s on one H200.", "HSE06 electron–phonon couplings with the band edges in our DFT code (144 atoms): 98 s on one H100.", "DD-r²SCAN in our DFT code: both charges' relaxations, the points of both curves, and the searches for lower electronic states (144 atoms): 305 s on one H100.", "DD-r²SCAN relaxation of the perfect supercell, and band edges in the primitive cell, in our DFT code (144 atoms): 24 s on one H200.", "HISS in our DFT code: both charges' relaxations, the points of both curves, and the searches for lower electronic states (144 atoms): 294 s on one H100.", "HISS relaxation of the perfect supercell, and band edges in the primitive cell, in our DFT code (144 atoms): 33 s on one H200.", "r²SCAN in our DFT code: both charges' relaxations, the points of both curves, and the searches for lower electronic states (144 atoms): 922 s on 32 vCPUs (Intel Xeon).", "r²SCAN relaxation of the perfect supercell, and band edges in the primitive cell, in our DFT code (144 atoms): 12 s on 32 vCPUs (AMD EPYC)."]}